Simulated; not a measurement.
{"formula": "CaMg4Sn3", "space_group": "P4/mmm", "property": "Mössbauer parameters", "of": {"nucleus": "119Sn"}, "method": {"name": "r²SCAN", "program": "dft", "known_error": "In our tests its isomer shifts missed 27 measured ones by 0.12 mm/s on average, and its splittings were typically a quarter off, and too large for tin(II)."}, "notes": ["The parameters are for atoms at rest. Velocities are for the γ ray of 23.87 keV. The splitting has the sign of eQVzz, for the excited level's tabulated quadrupole moment Q of −132 mb (Stone, IAEA, INDC(NDS)-0833, 2021). A site's number counts its element's sites in the structure's order.", "The isomer shift is against CaSnO₃ or SnO₂, from the density at the nucleus by a straight line that is fitted to the measured shifts of 27 sites. How well it ranks similar crystals hasn't been tested.", "Spin–orbit coupling is left out, which can move the gradients at and beside Sn. In our tests it moved some heavy elements' by next to nothing, and Bi's in Bi₂Se₃ by over half."], "structure": {"cell": {"a": 4.726, "c": 9.508}, "sites": [["Ca", "1a", 0, 0, 0], ["Mg", "4i", 0, 0.5, 0.3193], ["Sn", "1b", 0, 0, 0.5], ["Sn", "2h", 0.5, 0.5, 0.1481]], "relaxed_in": "r²SCAN", "starting_structure": "a calculated one from the Open Quantum Materials Database"}, "values": {"sites": {"Sn1": {"isomer_shift_mm_per_s": 1.79, "quadrupole_splitting_mm_per_s": -0.22, "Vzz_1e21_V_per_m2": 2.71, "asymmetry": 0, "Vzz_axis": "along c"}, "Sn2": {"isomer_shift_mm_per_s": 1.79, "quadrupole_splitting_mm_per_s": -1.23, "Vzz_1e21_V_per_m2": 14.8, "asymmetry": 0, "Vzz_axis": "along c (towards a neighbouring Sn)"}}, "mean_isomer_shift_mm_per_s": 1.79}, "ground_state": {"method": "r²SCAN", "program": "dft", "energy_above_hull_meV_per_atom": 47, "magnetic_order": "none"}, "notes_on_the_results": {"notes": ["By Löwdin's projections, Sn1's valence shell holds 1.70 s and 4.60 p electrons, of which the p orbital along the axis of Vzz holds 1.50 electrons, and the two across it 1.55 each on average; Sn2's valence shell holds 1.56 s and 3.93 p electrons, of which the p orbital along the axis of Vzz holds 1.07 electrons, and the two across it 1.43 each on average. These counts move charge from anions to cations, so they compare only between sites with like neighbours, and to about 0.03 electron. In our tests such counts followed large changes of a gradient, but not always those of about 10%. In a few test crystals an s electron was worth about +3.6 mm/s of shift, and a p electron −0.4."]}, "run_times": {"this_property": ["r²SCAN single point with electric field gradients (8 atoms, 1,728 k-points): 9 s on 16 vCPUs (AMD EPYC).", "r²SCAN single point with electric field gradients (8 atoms, 968 k-points): 22 s on 4 vCPUs (AMD EPYC).", "r²SCAN single point (8 atoms, 432 k-points): 18 s on 4 vCPUs (AMD EPYC).", "Together these used 5.1 vCPU-minutes."]}}